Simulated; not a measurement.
{"formula": "LaMg2VN4", "space_group": "Pmn2_1", "property": "lattice thermal conductivity", "of": {"temperature_K": 600}, "method": {"name": "the phonons' Boltzmann equation with three-phonon, four-phonon and isotope scattering, and wave-like tunnelling between branches, on forces from r²SCAN", "program": "The DFT code, phono3py 4.13 and FourPhonon 1.3, with our own scripts for the force constants", "known_error": "In our test of r²SCAN near 300 K on 44 crystals that are bonded in three dimensions, it lay typically 13% above single crystals' measured values and 50% above polycrystals', and one in ten was off by a factor of 2."}, "notes": ["The crystal is taken as perfectly ordered, and any mixing of its elements on one kind of site, as in a solid solution, would usually lower the conductivity, and greatly if their masses differ widely.", "The conductivity is a mean over directions, for the perfect lattice as it is at 0 K, whether or not that survives to this temperature.", "The force constants were fitted to the forces in 86 randomly displaced supercells, with Born charges found by perturbation theory with r²SCAN.", "The strongest bonds set the cubic forces' share, which says little of a loosely held atom.", "The carriers' medians are weighted by the heat that each mode carries, and that of the free path needn't be the product of the other two. These medians follow whichever modes still carry the heat, so more scattering can raise them.", "Branches are counted from the lowest at each wavevector.", "The phonons' mesh has 441 wavevectors, and a listed mode's share of the heat is that of all its equivalent wavevectors together. The modes nearest Γ also stand for the longer waves that the mesh misses, so their shares, and those of the lowest frequencies, depend on the mesh.", "Tunnelling between branches is in the conductivity, and is left out of the shares of the heat and of the medians.", "An element's sites are numbered in the order in which the structure lists them.", "Wavevectors q are in the reciprocal axes of the conventional cell.", "The remaining notes are on the crystal's structure and ground state.", "The gap in r²SCAN is typically 20 to 30% too narrow, by our tests."], "values": {"conductivity_W_per_m_K": 3.6, "conductivity_by_axis_W_per_m_K": {"a": 4.8, "b": 2.5, "c": 3.6}, "isotopically_pure_conductivity_W_per_m_K": 3.7, "conductivity_in_100_nm_grains_W_per_m_K": 2.8, "conductivity_by_axis_within_one_100_nm_grain_W_per_m_K": {"a": 3.5, "b": 1.9, "c": 2.8}, "frequency_below_which_heat_is_carried_in_100_nm_grains_cm-1": {"50%": 66, "90%": 296}, "percent_of_heat_by_the_lowest_three_branches_in_100_nm_grains": 60, "lattice_thermal_diffusivity_mm2_per_s": 1.3, "isochoric_heat_capacity_MJ_per_m3_K": 2.7, "heat_carriers": {"median_free_path_nm": 27, "median_speed_km_per_s": 2.7, "median_lifetime_ps": 9.3, "percent_of_heat_capacity_that_carries_half_the_heat": 0.61}, "frequency_below_which_heat_is_carried_cm-1": {"50%": 59, "90%": 264}, "percent_of_heat_by_frequency_cm-1": {"0 to 50": 41, "50 to 100": 33, "100 to 150": 3, "150 to 200": 5, "200 to 250": 7, "250 to 300": 5, "300 to 350": 1, "350 to 400": 1, "over 400": 4}, "percent_of_heat_by_branch": {"1": 22, "2": 26, "3": 22, "4": 2, "5": 3, "6": 1, "7 to 48": 23}, "modes_that_carry_the_most_heat": [{"branch": 2, "at": "q = (1/7, 0, 0)", "equivalent_wavevectors": 2, "frequency_cm-1": 27, "speed_km_per_s": 3.9, "lifetime_ps": 59, "percent_of_heat": 4.0}, {"branch": 3, "at": "q = (1/7, 0, 1/9)", "equivalent_wavevectors": 4, "frequency_cm-1": 64, "speed_km_per_s": 6.2, "lifetime_ps": 13, "percent_of_heat": 3.9}, {"branch": 3, "at": "q = (1/7, 0, 0)", "equivalent_wavevectors": 2, "frequency_cm-1": 43, "speed_km_per_s": 6.0, "lifetime_ps": 22, "percent_of_heat": 3.5}, {"branch": 2, "at": "q = (1/7, 1/7, 0)", "equivalent_wavevectors": 4, "frequency_cm-1": 38, "speed_km_per_s": 3.3, "lifetime_ps": 30, "percent_of_heat": 2.9}, {"branch": 3, "at": "q = (0, 0, 1/9)", "equivalent_wavevectors": 2, "frequency_cm-1": 49, "speed_km_per_s": 6.8, "lifetime_ps": 14, "percent_of_heat": 2.9}, {"branch": 1, "at": "q = (1/7, 0, 0)", "equivalent_wavevectors": 2, "frequency_cm-1": 23, "speed_km_per_s": 3.4, "lifetime_ps": 44, "percent_of_heat": 2.2}, {"branch": 3, "at": "q = (1/7, 1/7, 0)", "equivalent_wavevectors": 4, "frequency_cm-1": 65, "speed_km_per_s": 5.2, "lifetime_ps": 9.4, "percent_of_heat": 2.2}, {"branch": 2, "at": "q = (0, 0, 1/9)", "equivalent_wavevectors": 2, "frequency_cm-1": 24, "speed_km_per_s": 3.4, "lifetime_ps": 41, "percent_of_heat": 2.2}], "heat_capacity_weighted_anharmonic_linewidth_percent_of_frequency": 2.9, "cubic_forces_at_classical_thermal_displacements_percent_of_harmonic": 21, "four_phonon_percent_of_heat_carrying_phonons_scattering": 7, "tunnelling_percent_of_conductivity": 13}, "structure": {"cell": {"a": 7.1, "b": 5.826, "c": 5.427}, "sites": [["La", "2a", 0, 0.1499, 0], ["Mg", "4b", 0.2454, 0.3397, 0.485], ["V", "2a", 0, 0.8051, 0.4786], ["N", "2a", 0, 0.1201, 0.5212], ["N", "2a", 0, 0.7665, 0.1488], ["N", "4b", 0.2074, 0.6729, 0.6067]], "relaxed_in": "r²SCAN", "starting_structure": "a calculated one from the Alexandria database"}, "ground_state": {"method": "r²SCAN", "program": "dft", "energy_above_hull_meV_per_atom": 0, "magnetic_order": "none"}, "notes_on_the_results": {"notes": ["The conductivity would be 7% higher without four-phonon scattering, and unchanged in the relaxation-time approximation.", "Our own correction for the longest sound waves, which phono3py's mesh samples poorly, gives 14% of the conductivity.", "The grains' walls are taken to scatter every phonon. The conductivity in grains includes 0.48 W/(m K) of tunnelling, which was calculated again with the walls' scattering added to the modes' widths. The values by axis within one grain include tunnelling.", "Tunnelling isn't calculated again for the mean values without four-phonon scattering and with one isotope of each element, but is held at 0.48 W/(m K).", "By the fitted force constants, the lowest optical mode at Γ is 77 cm⁻¹, moving the atoms mostly along a, with 80% of its kinetic energy on La and 13% on N (12% on N3); and the lowest mode of the waves that double the cell, at q = (0, 1/2, 0), is 23 cm⁻¹, moving the atoms mostly along a, with 67% of its kinetic energy on La, 18% on N (12% on N3) and 13% on Mg. Under 40 cm⁻¹ the fit can be off by tens of cm⁻¹, and can hide a weak instability. A mode can be low because its atoms are heavy, so these shares needn't show which atom is held most loosely.", "A separate calculation of its harmonic spectrum, by frozen waves, found no imaginary mode at its own wavevectors."]}, "run_times": {"this_property": ["Drawing of randomly displaced supercells: 2 s on 4 vCPUs (AMD EPYC).", "r²SCAN single point, 60 runs: from 6 s (48 atoms, 12 k-points) to 24 s (80 atoms, 2×2×2 k-mesh) on 16 vCPUs (AMD EPYC), summing to 13 min.", "r²SCAN single point, 30 runs: from 19 s (48 atoms, 6 k-points) to 32 s (48 atoms, 2×2×2 k-mesh) on 4 vCPUs (AMD EPYC), summing to 12 min.", "r²SCAN DFPT permittivity and Born charges with their ground state (16 atoms, 72 k-points, further k-points of its own for the field's response): 22 s on 16 vCPUs (AMD EPYC).", "phono3py and FourPhonon, phonon Boltzmann transport with three-phonon scattering and randomly sampled four-phonon processes, after a fit of force constants to given forces (16 atoms, 441 three-phonon q-points): 2.7 min on 16 vCPUs (AMD EPYC).", "Together these used 5.0 vCPU-hours."]}}